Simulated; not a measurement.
{"formula": "NiRhAsO6", "space_group": "P-31c", "property": "plasma frequency and Fermi velocity", "method": {"name": "r²SCAN+U (U = 2.4 eV on Ni)", "program": "The DFT code and BoltzTraP2 26.3.1", "known_error": "In our tests on 28 metals, its plasma frequencies missed the measured ones by 13% in the median and were mostly too high, most of all in the magnets Fe and FeSn, at 1.7 and 2.6 times the measured."}, "notes": ["BoltzTraP2 interpolated the bands from 390 irreducible k-points. The sums over the Fermi surface are at 300 K, without spin–orbit coupling. The plasma frequency is Drude's, unscreened. All electrons are taken to have one mean free path λ, which isn't calculated. Correlations that make electrons heavier are left out.", "These figures depend on the U, and this method can leave a real Mott insulator metallic.", "These are the figures of the magnetic order that is given, and can change much with that order.", "The remaining notes are on the crystal's structure and ground state.", "r²SCAN+U can choose the wrong magnetic order, or give one to a crystal that really has none."], "caution": "Some of these results are doubtful; see the notes after them.", "values": {"plasma_frequency_eV": 0.9, "rms_fermi_velocity_1e5_m_per_s": 1.57, "resistivity_times_mean_free_path_1e-16_ohm_m2": 110, "lowest_plasma_frequency_eV": 0.61, "highest_plasma_frequency_eV": 1.01, "resistivity_times_mean_free_path_along_best_axis_1e-16_ohm_m2": 91.0, "resistivity_times_mean_free_path_along_worst_axis_1e-16_ohm_m2": 190, "spin_polarisation_of_current_percent": 100}, "structure": {"cell": {"a": 4.929, "c": 8.638}, "sites": [["Ni", "2b", 0, 0, 0], ["Rh", "2c", "1/3", "2/3", 0.25], ["As", "2d", "2/3", "1/3", 0.25], ["O", "12i", 0.0174, 0.3616, 0.6329]], "relaxed_in": "r²SCAN+U (U = 2.4 eV on Ni)", "starting_structure": "a calculated one from the Alexandria database"}, "ground_state": {"method": "r²SCAN+U", "program": "dft", "energy_above_hull_meV_per_atom": 86, "magnetic_order": "ferrimagnetic"}, "notes_on_the_results": {"notes": ["The plasma frequency is 1.01 eV in the ab plane and 0.61 along c, with a root mean square of 0.90.", "The resistivity times λ is 91.0 × 10⁻¹⁶ Ω m² in the ab plane and 190 along c, with a harmonic mean of 110.", "The mean plasma frequency is 0.90 eV for the spin of the positive moments and 0.00 eV for the spin of the negative moments, which add in squares. In these sums the two spins have 0.13 and 0.00 states per eV and atom. With one relaxation time, the current's spin polarisation is 100%, in favour of the spin of the positive moments.", "In this method it has few carriers, whose number rests on a slight overlap of the bands, so these figures are only rough.", "The remaining notes are on the crystal's structure and ground state.", "The Ni and Rh ions lie on a symmetry axis and, by a rough count from the net moment, may have their d level partly filled, and no run started from a Jahn–Teller distortion that alternates from ion to ion. So r²SCAN+U could have missed a gap that needs such a distortion, or an order of the orbitals or charges.", "The crystal comes out as a metal with its U, which suits insulators: a U favours moments, and an order of charges or orbitals that would open a gap can be missed.", "The ground state leaves out spin–orbit coupling, which is strong on Rh, and can change or remove the moments, and with them the order and any gap."]}, "run_times": {"this_property": ["r²SCAN+U single point with band energies, 5 runs (18 atoms, 600 k-points, spin-polarised): from 24 s (bands at 72 k-points) to 52 s (bands at 320 k-points) on 16 vCPUs (AMD EPYC), summing to 3.4 min.", "BoltzTraP2, band interpolation and Boltzmann transport, 3 runs (18 atoms, 8 bands): from 8 s (72 irreducible k-points) to 8 s (390 irreducible k-points) on 4 vCPUs (AMD EPYC), summing to 24 s.", "Together these used 55 vCPU-minutes."]}}